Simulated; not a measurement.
{"material": "amorphous Al₆₃Hf₂₀Mg₁₁Si₆ oxynitride with 8% N", "family": "amorphous high-κ oxides", "design": {"base": "Al", "second": "Si", "second_percent": 6, "third": "Mg", "third_percent": 11, "fourth": "Hf", "fourth_percent": 20, "nitrogen": 8}, "nominal_atomic_percent": {"Al": 25.06, "Hf": 7.95, "Mg": 4.37, "N": 4.82, "O": 55.41, "Si": 2.39}, "method": "The learned potential PET-MAD-S 1.6 cooled 6 melts of about 100 atoms (starting temperature 3200 to 4300 K) at 71 to 94 K/ps, with its pressure corrected to DFT's, to 45% of their starting temperature, and then to 300 K in a few ps. r²SCAN+rVV10 then relaxed each glass's atoms and volume at 0 K. Springs kept the hot anions from pairing. So fast a quench leaves more disorder than a real glass has, and the composition may really crystallise or unmix. VASP then calculated the cells in r²SCAN+rVV10 at one k-point, without spin. A cell counts as relaxed if no force is over 0.15 eV/Å. A learned potential proposes how the ions follow a strain or a field, and directions in which it slides are pinned. That can leave one cell's modulus a fifth too high. The moduli are Voigt's averages, an upper bound. Neighbours are counted within 1.32 times the cation's usual distance to its three nearest anions, and their means are over the cations. The mean bond length averages each kind of bond's median. The formation energy is from the elements' crystals and molecules, whose runs had their own cutoff and k-meshes, with no correction. The electrons' responses are plain r²SCAN's. The spectrum is of independent electrons on a finer mesh, with the empty bands raised by HSE06's shift. Tauc's line is fitted where α is 30,000 to 200,000 per cm, and no gap is given where it ends well below the cells' lowest transitions. The index is at 633 nm, from ε∞ in a finite field, with that spectrum's dispersion.", "check_against_measurements": {"summary": "Against measurements on dense films and bulk glasses of oxides and oxynitrides, this method's mean error, and its root-mean-square error in a change, were: density 1% low and 5% (45 cases); Young's modulus 18% low and 21% (29 cases); index 1% high and 3% (34 cases); dielectric constant κ 3% low and 37% (76 cases); Tauc gap 13% low and 23% (31 cases, and 1 with no value). Over amorphous materials of all sorts, they were 1% high and 2% for 50 bond lengths, and 1% high and 13% for 53 coordination numbers. No formation energy or thermal conductivity was compared.", "properties": {"density": {"bar": "met", "least_change_taken_as_resolved": "12%"}, "Young's modulus": {"bar": "missed, with an error in a change of 21% (23% among films), against a bar of 11% and 64% for predicting no change", "least_change_taken_as_resolved": "26%"}, "refractive index": {"bar": "missed, with an error in a change of 4.1% among films, against a bar of 3.5% and 19% for predicting no change", "least_change_taken_as_resolved": "7%"}, "dielectric constant κ": {"bar": "missed, with an error in a change of 37% (45% among films), against a bar of 15% and 90% for predicting no change", "least_change_taken_as_resolved": "57%"}, "Tauc gap": {"bar": "missed, with an error in a change of 23%, against a bar of 9% and 39% for predicting no change", "least_change_taken_as_resolved": "26%"}, "mean bond length": {"bar": "missed, with an error in a change of 2.7% among films, against a bar of 2% and 22% for predicting no change", "least_change_taken_as_resolved": "4%"}, "mean coordination number": {"bar": "missed, with an error in a change of 13% (15% among films), against a bar of 10% and 69% for predicting no change", "least_change_taken_as_resolved": "17%"}}}, "density_g_per_cm3": {"mean": 4.786, "standard_error": 0.062, "cells": 6}, "youngs_modulus_gpa": {"mean": 152.415, "standard_error": 7.822, "cells": 6}, "refractive_index": {"mean": 1.821, "standard_error": 0.009, "cells": 4}, "static_dielectric_constant": {"mean": 11.439, "standard_error": 0.648, "cells": 4}, "tauc_gap_ev": {"mean": 4.968, "standard_error": 0.105, "cells": 4}, "mean_coordination": {"mean": 4.866, "standard_error": 0.055, "cells": 6}, "mean_bond_length_angstrom": {"mean": 1.91, "standard_error": 0.002, "cells": 6}, "formation_energy_ev_per_atom": {"mean": -3.128, "standard_error": 0.009, "cells": 6}, "reuss_lower_bound_on_youngs_modulus_gpa": 132.082, "neighbours": {"Al": {"N": {"number": 0.384, "median_distance_angstrom": 1.878}, "O": {"number": 4.099, "median_distance_angstrom": 1.807}}, "Hf": {"N": {"number": 0.667, "median_distance_angstrom": 2.124}, "O": {"number": 5.562, "median_distance_angstrom": 2.113}}, "Mg": {"N": {"number": 0.385, "median_distance_angstrom": 2.173}, "O": {"number": 4.654, "median_distance_angstrom": 2.045}}, "N": {"Al": {"number": 2.0, "median_distance_angstrom": 1.878}, "Hf": {"number": 1.103, "median_distance_angstrom": 2.124}, "Mg": {"number": 0.345, "median_distance_angstrom": 2.173}, "Si": {"number": 0.379, "median_distance_angstrom": 1.701}}, "O": {"Al": {"number": 1.859, "median_distance_angstrom": 1.807}, "Hf": {"number": 0.802, "median_distance_angstrom": 2.113}, "Mg": {"number": 0.363, "median_distance_angstrom": 2.045}, "Si": {"number": 0.135, "median_distance_angstrom": 1.641}}, "Si": {"N": {"number": 0.786, "median_distance_angstrom": 1.701}, "O": {"number": 3.214, "median_distance_angstrom": 1.641}}}, "spectrum": {"note": "Near and below the gap it includes the defect states that so fast a quench leaves.", "photon_energy_ev": [4.0, 4.5, 5.0, 5.5, 6.0, 6.5, 7.0, 7.5, 8.0], "epsilon_2": [0.003, 0.007, 0.022, 0.079, 0.362, 0.765, 1.196, 1.806, 2.304]}, "notes_on_the_results": {"remarks": ["HSE06's highest filled and lowest empty levels at Γ, which may be a defect's, lie 4.72, 3.91, 5.03, 4.97 eV apart in the cells. It puts the six levels on each side of the gap 1.06 eV further apart, on average, than r²SCAN does.", "Tauc's line is fitted to the cells' mean r²SCAN spectrum of independent electrons, raised by that much, where α is 30,000 to 200,000 cm⁻¹. α first reaches 10,000 cm⁻¹ at 5.50 eV and 100,000 cm⁻¹ at 6.35 eV.", "The cells' own indices are 1.807, 1.802, 1.834, 1.840, and those cells' mean density is 4.804 g/cm³."]}, "run_times": ["melt and quench on the learned potential PET-MAD-S 1.6 (with VASP's single points, to correct its pressure), 6 runs (98 to 103 atoms): 5,659 to 6,698 s each on 4 vCPUs (AMD EPYC, Intel Xeon).", "r²SCAN+rVV10 relaxation in VASP, 6 runs (98 to 103 atoms): 220 to 549 s each on 16 vCPUs (AMD EPYC).", "r²SCAN response to a field in VASP, 4 runs (98 to 101 atoms): 877 to 1,138 s each on 16 vCPUs (AMD EPYC, Intel Xeon).", "r²SCAN+rVV10 force constants in VASP, 4 runs (98 to 101 atoms): 422 to 2,281 s each on 16 vCPUs (AMD EPYC).", "r²SCAN+rVV10 elastic constants in VASP, 6 runs (98 to 103 atoms): 563 to 866 s each on 16 vCPUs (AMD EPYC, Intel Xeon).", "HSE06 levels in VASP, 4 runs (98 to 101 atoms): 125 to 178 s each on 16 vCPUs (AMD EPYC).", "r²SCAN optical spectrum in VASP, 4 runs (98 to 101 atoms): 380 to 1,141 s each on 16 vCPUs (AMD EPYC)."]}